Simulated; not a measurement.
{"formula": "Ca3Au2Ga7", "space_group": "R-3m", "property": "plasma frequency and Fermi velocity", "method": {"name": "r²SCAN", "program": "The DFT code and BoltzTraP2 26.3.1", "known_error": "In our tests on 28 metals, its plasma frequencies missed the measured ones by 13% in the median and were mostly too high, most of all in the magnets Fe and FeSn, at 1.7 and 2.6 times the measured."}, "notes": ["BoltzTraP2 interpolated the bands from 1794 irreducible k-points. The sums over the Fermi surface are at 300 K, without spin–orbit coupling. The plasma frequency is Drude's, unscreened. All electrons are taken to have one mean free path λ, which isn't calculated. Correlations that make electrons heavier are left out."], "structure": {"cell": {"a": 5.558, "c": 26.436}, "sites": [["Ca", "3a", 0, 0, 0], ["Ca", "6c", 0, 0, 0.1433], ["Au", "6c", 0, 0, 0.338], ["Ga", "3b", 0, 0, 0.5], ["Ga", "18h", 0.1607, 0.8393, 0.2504]], "relaxed_in": "r²SCAN", "starting_structure": "a calculated one from the Alexandria database"}, "values": {"plasma_frequency_eV": 5.32, "rms_fermi_velocity_1e5_m_per_s": 7.56, "resistivity_times_mean_free_path_1e-16_ohm_m2": 14.1, "lowest_plasma_frequency_eV": 4.29, "highest_plasma_frequency_eV": 5.77, "resistivity_times_mean_free_path_along_best_axis_1e-16_ohm_m2": 12.1, "resistivity_times_mean_free_path_along_worst_axis_1e-16_ohm_m2": 20.9}, "ground_state": {"method": "r²SCAN", "program": "dft", "energy_above_hull_meV_per_atom": 106, "magnetic_order": "none"}, "notes_on_the_results": {"notes": ["The plasma frequency is 5.77 eV in the ab plane and 4.29 along c, with a root mean square of 5.32. On their own k-mesh, these sums have 0.37 states per eV and atom at the Fermi level.", "The resistivity times λ is 12.1 × 10⁻¹⁶ Ω m² in the ab plane and 20.9 along c, with a harmonic mean of 14.1."]}, "run_times": {"this_property": ["r²SCAN single point with band energies (12 atoms, 196 k-points, bands at 42 k-points): 45 s on 4 vCPUs (Intel Xeon).", "r²SCAN single point with band energies, 8 runs (12 atoms, 196 k-points): from 15 s to 44 s (both of those: bands at 320 k-points) on 16 vCPUs, summing to 3.7 min.", "BoltzTraP2, band interpolation and Boltzmann transport, 5 runs (12 atoms, 5 bands): from 15 s (98 irreducible k-points) to 49 s (1,794 irreducible k-points) on 4 vCPUs (AMD EPYC), summing to 2.0 min.", "Together these used 70 vCPU-minutes."]}}